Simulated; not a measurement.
{"formula": "C12H12CoS", "space_group": "C2", "property": "effective masses", "method": {"name": "r²SCAN+rVV10 without spin–orbit coupling or phonons, as the bare bands' conductivity masses, averaged over each edge's carriers at 300 K", "program": "The DFT code and BoltzTraP2 26.3.1"}, "notes": ["A carrier's mass is the harmonic mean over directions.", "The distance to the next band is the least at one k-point, among the states within 0.1 eV of the edge.", "Values are capped at 50 mₑ. A heavier mass is only rough, and the interpolation's noise can make it far too light.", "Coordinates of k are in the reciprocal axes of the conventional cell."], "caution": "Some of these results are doubtful; see the notes after them.", "structure": {"cell": {"a": 16.282, "b": 5.898, "c": 11.694, "beta": 117.72}, "sites": [["Co", "4c", 0.0453, 0.0092, 0.4432], ["C", "4c", 0.041, 0.1405, 0.2792], ["C", "4c", 0.0524, 0.3199, 0.3673], ["C", "4c", 0.0643, 0.6595, 0.9221], ["C", "4c", 0.1175, 0.9872, 0.3385], ["C", "4c", 0.1344, 0.275, 0.4835], ["C", "4c", 0.1743, 0.0701, 0.4656], ["C", "4c", 0.1845, 0.9385, 0.7491], ["C", "4c", 0.1899, 0.1536, 0.802], ["C", "4c", 0.1503, 0.5829, 0.0383], ["C", "4c", 0.1559, 0.3711, 0.0943], ["C", "4c", 0.2625, 0.7984, 0.8013], ["C", "4c", 0.2714, 0.223, 0.9075], ["H", "4c", 0.0176, 0.1212, 0.8155], ["H", "4c", 0.0062, 0.4614, 0.3513], ["H", "4c", 0.0078, 0.5378, 0.8938], ["H", "4c", 0.0402, 0.8218, -0.0596], ["H", "4c", 0.1286, 0.8344, 0.2965], ["H", "4c", 0.0775, 0.6858, 0.8396], ["H", "4c", 0.1306, 0.2662, 0.76], ["H", "4c", 0.0959, 0.2595, 0.0553], ["H", "4c", 0.1609, 0.376, 0.5703], ["H", "4c", 0.2354, 0.9874, 0.5387], ["H", "4c", 0.2592, 0.6322, 0.7598], ["H", "4c", 0.2743, 0.3886, 0.9499], ["S", "4c", 0.083, 0.8204, 0.6196]], "relaxed_in": "r²SCAN+rVV10", "starting_structure": "a measured one from the Crystallography Open Database"}, "values": {"electron_mass_mₑ": 6.4, "electron_masses_by_direction_mₑ": {"along a": 2.6, "along b": 13, "normal to the ab plane": "over 50"}, "electron_density_of_states_mass_mₑ": 6.4, "effective_density_of_conduction_states_at_300_K_per_cm3": 4e+20, "conduction_bottom_at": "zone-boundary point k = (0, 0, 0.5)", "distance_to_the_next_conduction_band_eV": 0.0, "hole_mass_mₑ": 9.0, "hole_masses_by_direction_mₑ": {"along b": 3.1, "along a": "over 50", "normal to the ab plane": "over 50"}, "hole_density_of_states_mass_mₑ": 11, "effective_density_of_valence_states_at_300_K_per_cm3": 8.8e+20, "valence_top_at": "zone-boundary point k = (0.5, 0.5, 0)", "distance_to_the_next_valence_band_eV": 0.34}, "ground_state": {"method": "r²SCAN+rVV10", "program": "dft", "energy_above_hull_meV_per_atom": 180, "magnetic_order": "none"}, "notes_on_the_results": {"notes": ["Electrons, whose edge lies at the zone-boundary point k = (0, 0, 0.5): 2.63 mₑ along a, 12.7 along b and 73 normal to the ab plane, with a harmonic mean of 6.36. Their density-of-states mass, with all bands and valleys, is 6.36 mₑ. At the edge's own wavevector, the next band lies 0.06 eV higher. Among the states within 0.1 eV of the edge, that vertical distance falls to zero.", "Holes, whose edge lies at the zone-boundary point k = (0.5, 0.5, 0): 3.09 mₑ along b, 96 along a and 13000 normal to the ab plane, with a harmonic mean of 8.97. Their density-of-states mass, with all bands and valleys, is 10.7 mₑ. At the edge's own wavevector, the next band lies 0.46 eV lower. Among the states within 0.1 eV of the edge, that vertical distance falls to about 0.34 eV.", "HSE06 puts the conduction bottom at Γ, so the electrons' masses may differ from these.", "The remaining notes are on the crystal's structure and ground state.", "The crystal's relaxation moved far from the starting structure.", "Its volume ends 6% smaller and its cell's a ends 6% shorter than in the measured structure from which it began. The calculation leaves out thermal and zero-point expansion.", "In our tests on crystals of molecules, so narrow a gap in r²SCAN+rVV10 was typically 40 to 50% narrower than HSE06's."], "on_the_method": {"known_error": "We have no test on crystals of molecules or on bands as narrow as its electrons' and holes', whose masses depend strongly on the functional, and whose real carriers often hop as small polarons."}}, "run_times": {"this_property": ["r²SCAN+rVV10 single point with band energies, 6 runs (52 atoms, 24 k-points): from 11 s (bands at 1 k-point) to 2.2 min (bands at 320 k-points) on 16 vCPUs (Intel Xeon), summing to 7.0 min.", "BoltzTraP2, band interpolation and Boltzmann transport (52 atoms, 4 bands, 246 irreducible k-points): 2 s on 4 vCPUs (AMD EPYC).", "Together these used 1.9 vCPU-hours."]}}